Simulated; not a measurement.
{"formula": "Sr2ScSbO6", "space_group": "P2_1/c", "property": "point defect", "of": {"defect": "Sb on Sc's site"}, "method": {"name": "r²SCAN supercell at one k-point, searched from several starting structures in PBEsol, relaxed in VASP, given its energies by single points in our DFT code, corrected for its size, and set against HSE06's band edges", "program": "VASP 6.6.1 for the supercells' structures, with our DFT code for their energies, our DFT code for the band edges and the permittivity, and pydefect 0.10.1 for the correction", "known_error": "This sort of defect wasn't checked systematically, but donors' levels deeper than 0.1 eV were 0.4 eV from measured ones on average, and anion vacancies' 0.6 eV; formation energies were 0.5 eV off for Schottky and Frenkel pairs, nearly all in halides, and a like calculation of neutral oxygen vacancies was 0.8 eV off. All those tests but the oxygen vacancies' had VASP's energies for the supercells, and not our DFT code's. The cells weren't relaxed again in our DFT code, which would usually change the energies only slightly. A capture's relaxation and emission peak are more sensitive to that."}, "notes": ["Charges from +2 to 0 were calculated, in a supercell of 80 atoms whose images lie 11.4 Å apart. There, at one mean-value k-point, away from Γ, VASP relaxed ten defect structures with PBEsol, and then, with r²SCAN, the best at each charge that the defect held. A relaxation stops, often at its first step in the second functional, once it is predicted to gain under 4 meV more in the first or 8 meV in the second, and that gain is counted. One that runs out of steps may have up to 50 meV left. The size correction (after Kumagai and Oba) uses a static permittivity of 18 to 21 by axis.", "The remaining notes are on the crystal's structure and ground state.", "The gap in r²SCAN is typically 20 to 30% too narrow, by our tests."], "caution": "Some of these results are doubtful; see the notes after them.", "structure": {"cell": {"a": 5.7, "b": 5.689, "c": 9.848, "beta": 125.3}, "sites": [["Sr", "4e", 0.254, 0.0167, 0.7503], ["Sc", "2a", 0, 0, 0], ["Sb", "2d", 0.5, 0, 0.5], ["O", "4e", 0.2001, 0.0074, 0.2568], ["O", "4e", 0.2641, 0.7212, 0.0296], ["O", "4e", 0.3098, 0.2333, 0.0297]], "relaxed_in": "r²SCAN", "starting_structure": "a calculated one from the Materials Project"}, "values": {"host_band_gap_eV": 5.71, "stable_charges": [2, 0], "further_charges_may_be_stable": true, "transition_levels": [{"charges": "+2/0", "above_valence_band_eV": 3.45, "below_conduction_band_eV": 2.26}], "formation_energy_with_fermi_level_at_valence_band_top_eV": {"+2": -5.19, "+1": -1.53, "0": 1.71}, "formation_energy_with_fermi_level_in_mid_gap_eV": 0.52, "growth_for_these_energies": {"favours_the_defect": "most", "chemical_potentials_from_elements_at_0_K_eV": {"Sb": -0.06, "Sc": -6.46}, "in_equilibrium_with": ["solid Sr₂Sb₂O₇ from the Materials Project", "solid Sr₂Sb₂O₅ (structure by analogy)"]}, "opposite_growth": {"chemical_potentials_from_elements_at_0_K_eV": {"Sb": -5.2, "Sc": -8.14}, "in_equilibrium_with": ["O₂ gas at 1000 K and 1 bar", "solid SrSc₂O₄ from the Materials Project", "solid SrO from the Materials Project"], "adds_to_formation_energy_eV": 3.47}, "capture_of_a_carrier": {"charge_before": 0, "captures": "hole", "zero_phonon_line_eV": 3.24, "relaxation_energy_eV": 0.97, "mean_phonon_energy_meV": 76, "huang_rhys_factor": 12.8, "classical_barrier_to_nonradiative_capture_eV": 1.33, "emission_peak_if_radiative_eV": 2.27, "emission_width_at_300_K_eV": 0.67}}, "ground_state": {"method": "r²SCAN", "program": "our DFT code", "energy_above_hull_meV_per_atom": 0, "magnetic_order": "none"}, "notes_on_the_results": {"notes": ["Aligned by the mean electrostatic potential, HSE06's valence-band top lies 0.79 eV below r²SCAN's, and its conduction-band bottom 0.44 eV above r²SCAN's, whose gap is 4.47 eV with the supercell's settings. These values leave out spin–orbit coupling, which hardly changes the ground state's gap. Unless it is said below, a deep level stays put while those edges move, so its depth changes by that edge's shift.", "The formation energies and levels are from single points in our DFT code with r²SCAN, at the same k-point, on the structures that VASP relaxed: the perfect cell's and the defect's at charges of +2, +1 and 0. The elements' energies are our DFT code's too, as the chemical potentials are. The structures, the spins, the orbitals that decide which states count and the relaxation that follows a capture are VASP's. So are r²SCAN's own gap and band edges above, and the energy by which the perfect crystal traps a carrier, which therefore compares only roughly with the energies here.", "The level (+2/0) takes more than one electron at once (negative U), and there the charge +1 lies 0.21 eV higher.", "At a charge of +2, it has 6 O at 1.99 Å, where Sc had 6 O at 2.09 Å. At a charge of 0, it has 6 O at 2.18 Å, where Sc had 6 O at 2.09 Å.", "At a charge of 0 the defect can capture a hole from the valence-band top, which frees 3.24 eV. The atoms then move, by 1.8 amu^½ Å in mass-weighted distance, and give 0.97 eV to phonons, so the emission peaks at 2.27 eV. Of that relaxation, 0.37 eV is the correction for the cell's size, mostly for the ions' polarisation beyond it. The motion and its forces are only those within the cell. By the forces that set off that motion, the phonons' mean energy is 76 meV, and so the Huang–Rhys factor is 13. That makes the band 0.64 eV wide at half its height in the cold, and 0.67 eV at 300 K. The two states' parabolas cross 1.3 eV up, which is the classical barrier to capture without light. Any error in HSE06's gap passes into these energies. This capture is at the level (+1/0), 3.24 eV above the valence-band top and 2.46 eV below the conduction-band bottom. That isn't among the levels above, since the state at a charge of +1 misses being stable by 0.21 eV where it comes nearest. In that state, with one unpaired electron, it has 6 O at 2.09 Å, where Sc had 6 O at 2.09 Å. Stiff modes rule the phonons' mean energy, so the Huang–Rhys factor is a lower bound. The hole is taken from its band's edge, though by this method it first traps itself in this crystal, by 0.47 eV, which would lower the zero-phonon line by as much. In our tests in GaN, this method's emission peaks were 0.15 to 0.9 eV too low.", "No run was made at a negative charge, since the search stops where PBEsol shows no level of the defect's own for more electrons, so such a state isn't ruled out.", "O₂ is taken as no richer than at 1000 K and 1 bar, and all else is at 0 K. With the Fermi level less than 2.59 eV above the valence-band top its energy is below zero, so it would form until it had pushed the Fermi level back.", "Only the nearest neighbours are listed, so longer bonds may be left out. HSE06 often makes so wide a gap too narrow, by a few tenths of an eV or, in the widest, by over 2 eV, so levels may lie further from one edge or both than is given, and one just inside the true gap may be missed. The edges' error also passes into the formation energies of charged states, and of those with a shallow or localised carrier."]}, "run_times": {"this_property": ["Our DFT code, r²SCAN single point, 5 runs: from 11 s (20 atoms, 36 k-points) to 2.1 min (80 atoms, 1 k-point) on 4 vCPUs (Intel Xeon), summing to 5.6 min.", "Our DFT code, HSE06 single point with band energies (20 atoms, 24 k-points, bands at 3 k-points): 95 s on 16 vCPUs (Intel Xeon).", "Our DFT code, r²SCAN single point with band energies (20 atoms, 80 k-points, bands at 4 k-points): 30 s on 4 vCPUs (Intel Xeon).", "Our DFT code, r²SCAN DFPT Γ-point phonons, permittivity and Born charges with their ground state (20 atoms, 36 k-points, further k-points of its own for the field's response): 43 s on 16 vCPUs (AMD EPYC).", "pydefect, finite-size charge corrections, 9 runs: 2 s each on 4 vCPUs, summing to 18 s.", "Its runs, timed or not, include those on the perfect crystal, and any on an element, but not those behind its hull of competing phases."]}}